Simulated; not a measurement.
{"formula": "Hg2AsP2Cl", "space_group": "C2/c", "property": "Bader charges", "method": {"name": "r²SCAN, with Bader's analysis of the density", "program": "our DFT code", "known_error": "In our tests on over 100 crystals, our DFT code's and VASP's mean charges of an element differed by 0.01 e in the median, and by about 0.3 e at most, in perchlorates, where our DFT code's match a calculation with all the electrons."}, "notes": ["A Bader charge is not an oxidation state: in a salt it's usually smaller, and in an alloy it also counts how the atoms share the space.", "Our own script averages the atoms' charges, and gives any maximum of the density on a bond between two like atoms of a non-metal or metalloid to those atoms.", "The values leave out spin–orbit coupling.", "The remaining notes are on the crystal's structure and ground state.", "The gap in r²SCAN is typically 20 to 30% too narrow, by our tests."], "values": {"mean_charges_e": {"Hg": 0.37, "As": 0.11, "P": -0.08, "Cl": -0.68}, "mean_basin_volumes_Å3": {"Hg": 24.2, "As": 21.3, "P": 21.1, "Cl": 28.9}}, "structure": {"cell": {"a": 8.058, "b": 9.053, "c": 7.807, "beta": 98.64}, "sites": [["Hg", "8f", 0.2331, 0.1291, 0.1658], ["As", "4e", 0, 0.2952, 0.25], ["P", "8f", 0.1161, 0.4438, 0.4807], ["Cl", "4e", 0, 0.8692, 0.25]], "relaxed_in": "r²SCAN", "starting_structure": "a calculated one, made by putting other elements into a structure from the Materials Project or the Crystallography Open Database and relaxing it with the learned potential PET-OMat"}, "ground_state": {"method": "r²SCAN", "program": "our DFT code", "energy_above_hull_meV_per_atom": 26, "magnetic_order": "none"}, "run_times": {"this_property": ["Our DFT code, r²SCAN single point with Bader charges (12 atoms, 147 k-points): 32 s on 4 vCPUs (Intel Xeon)."]}}